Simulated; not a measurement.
{"formula": "CrNi9Cu2", "space_group": "P4/mmm", "property": "magnetocrystalline anisotropy and orbital moments", "method": {"name": "r²SCAN with spin–orbit coupling, in the projected form, by second variation, summed by tetrahedra", "program": "dft", "known_error": "On 20 ferromagnetic metals in our tests, given their measured structures and orders, it had the measured easy direction for 16 and the anisotropy constant within a factor of two for 10, but another order can reverse its sign. r²SCAN has no unique form for spins that can tilt. On 60 random magnets with small cells, in the DFT code but with smearing, older PAW data and coarser k-meshes, the spin–orbit part in its multicollinear form, which we trust less, differed from the projected form's by a median of 21%, and had the other sign for 6. In the projected form, second variation came within 10% of self-consistent runs for 56 of the 58 of those that had both."}, "notes": ["The anisotropy field is 2K/M, the magnetic hardness is √(K/μ₀M²), and the bound on the energy product is for a coercivity as large as that field.", "The anisotropy is for 0 K, and includes the dipolar energy. We haven't tested the orbital moments against measurements.", "An element's sites are numbered as they come in the structure.", "The remaining notes are on the crystal's structure and ground state.", "r²SCAN puts the magnetic metals Cr, Fe and Co too low in energy beside many of their compounds, so one that has been made can seem unstable, most of all where that element is among its competing phases.", "r²SCAN can give a metal moments that are too large, or that the real one lacks, and can choose the wrong order."], "caution": "The crystal's structure or ground state is in some doubt; see the notes after the results.", "structure": {"cell": {"a": 3.503, "c": 10.525}, "sites": [["Cr", "1a", 0, 0, 0], ["Ni", "1c", 0.5, 0.5, 0], ["Ni", "2e", 0, 0.5, 0.5], ["Ni", "2h", 0.5, 0.5, 0.334], ["Ni", "4i", 0, 0.5, 0.1674], ["Cu", "2g", 0, 0, 0.3348]], "relaxed_in": "r²SCAN", "starting_structure": "a calculated one from the Alexandria database"}, "values": {"anisotropy_constant_MJ_per_m3": 0.18, "anisotropy_energy_meV_per_magnetic_atom": 0.03, "easy_axis": "c", "direction_is_clear_of_the_k_point_error": true, "anisotropy_field_T": 0.76, "magnetic_hardness_parameter": 0.79, "bound_on_the_energy_product_kJ_per_m3": 74, "spin_magnetisation_T": 0.61, "orbital_moments_μB": {"spins along c": {"Cr": 0.006, "Ni1": 0.014, "Ni2": 0.045, "Ni3": 0.049, "Ni4": 0.023, "Cu": 0.005}, "spins along a": {"Cr": 0.01, "Ni1": 0.017, "Ni2": 0.047, "Ni3": 0.043, "Ni4": 0.022, "Cu": 0.004}}}, "ground_state": {"method": "r²SCAN", "program": "dft", "energy_above_hull_meV_per_atom": 41, "magnetic_order": "ferromagnetic", "kind_of_order_is_decided_in_this_method": false}, "notes_on_the_results": {"notes": ["Spin–orbit coupling is added to the collinear state by second variation. In r²SCAN the spin moments within atomic spheres are Cr 2.24, Ni1 0.47, Ni2 0.63, Ni3 0.62, Ni4 0.44, Cu 0.04 μB. The magnetic atoms are taken to be those of Cr, Ni2 and Ni3.", "The easy axis is c. Spins at right angles to it, along a, cost 0.0296 meV per magnetic atom more, so K = 0.183 MJ/m³, to within about 0.039 from the k-points and how they are summed.", "In meV per magnetic atom, the energy along a less that along c is made of +0.0220 from spin–orbit coupling in second variation with smearing, +0.0127 from removing the smearing and −0.0051 from the dipolar fields between the atoms (without a sample's shape). Half the change in each element's spin–orbit energy is Cr +0.0039, Ni +0.0069, Cu +0.0092. That splits what two elements cause together equally between them, and would add up to the first part if second order were exact. The shares leave out what removing the smearing adds, so they are at best a rough guide to which element causes the anisotropy.", "Orbital moments are means over a site's atoms, projected on orthogonalised (Löwdin) atomic orbitals, in second variation, and positive where parallel to the atom's spin.", "The dipolar part is summed over the spin density of the run without spin–orbit coupling. It leaves out each atom's field on itself, taking an atom to be all the points that lie nearest to it.", "In its projected form, r²SCAN sees the spin density only along the direction that is being tested, so a tilt of the spins away from that direction has no exchange field.", "The finest k-mesh has 2,304 points. The directions' energies are summed on it by tetrahedra, which have no smearing but converge more slowly with the k-mesh. The density, the spin and orbital moments and the elements' shares have a Gaussian smearing of 0.1 eV. The PAW data and the cutoff, of 528 eV, are the defaults of the DFT code.", "The remaining notes are on the crystal's structure and ground state.", "The magnetic order is undecided, since the lowest states are too close to rank with confidence."]}, "run_times": {"this_property": ["r²SCAN single point (12 atoms, 288 k-points, spin-polarised): 29 s on 4 vCPUs (Intel Xeon).", "NumPy and SciPy, dipolar sum over the spin density: 7 s on 4 vCPUs (Intel Xeon).", "r²SCAN single point with force-theorem magnetic anisotropy, continued from the converged state (12 atoms, 288 k-points, 2,304-point k-mesh for the non-self-consistent bands, spin-polarised): 4.9 min on 4 vCPUs (Intel Xeon).", "Together these used 22 vCPU-minutes."]}}